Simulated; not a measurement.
{"formula": "Mg2AuInS4", "space_group": "I-42m", "property": "piezoelectric response", "method": {"name": "r²SCAN, from the Berry phases and stresses of strained cells, the Born charges and the vibrations at Γ, at 0 K", "program": "dft", "known_error": "In our tests of r²SCAN on three crystals like wurtzite, d₃₃ was 2 to 20% from the measured one, and a soft crystal's coefficients, or those whose electrons' and atoms' parts largely cancel, can be much further off."}, "notes": ["The values leave out spin–orbit coupling.", "The remaining notes are on the crystal's structure and ground state.", "The gap in r²SCAN is typically 20 to 30% too narrow, by our tests.", "With spin–orbit coupling a gap in r²SCAN is usually too narrow, so it needn't be nearer the real one than the gap without."], "caution": "Some of these results are doubtful; see the notes after them.", "values": {"largest_longitudinal_e_C_per_m2": null, "largest_longitudinal_d_pC_per_N": null, "largest_shear_d_pC_per_N": null, "size_of_hydrostatic_d_pC_per_N": null, "largest_longitudinal_g_mV_m_per_N": null, "largest_thickness_coupling_k2_percent": null, "largest_shear_thickness_coupling_k2_percent": null, "largest_clamped_film_e31f_C_per_m2": null, "largest_harvesting_figure_GPa": null, "e_C_per_m2": null, "d_pC_per_N": null}, "structure": {"cell": {"a": 5.773, "c": 11.212}, "sites": [["Mg", "4d", 0, 0.5, 0.25], ["Au", "2a", 0, 0, 0], ["In", "2b", 0, 0, 0.5], ["S", "8i", 0.2454, 0.2454, 0.3708]], "relaxed_in": "r²SCAN", "starting_structure": "a calculated one from the Alexandria database"}, "ground_state": {"method": "r²SCAN", "program": "dft", "energy_above_hull_meV_per_atom": 90, "magnetic_order": "none"}, "notes_on_the_results": {"notes": ["No reliable coefficients were found. The lowest vibration at Γ has a frequency of 19i cm⁻¹, which is within its error of zero, so the calculation can't tell whether the crystal would distort. That vibration's kinetic energy is 53% Au, 23% S and 15% Mg."]}, "run_times": {"this_property": ["r²SCAN DFPT Γ-point phonons, permittivity and Born charges with their ground state (8 atoms, 75 k-points, 7×7×7 k-mesh for the density and further k-points of its own for the field's response): 48 s on 16 vCPUs (Intel Xeon).", "r²SCAN DFPT Γ-point phonons with their ground state (8 atoms, 392 k-points): 88 s on 16 vCPUs (Intel Xeon).", "Together these used 36 vCPU-minutes."]}}